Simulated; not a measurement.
{"formula": "Zn2SnO4", "space_group": "P4_122", "property": "a dopant's or impurity's charge states, levels and formation energy", "of": {"defect": "interstitial Mg"}, "series": ["Guests between the atoms in Zn2SnO4 (P4_122)", "Mg between the atoms in different crystals"], "results": {"r²SCAN": {"method": {"name": "r²SCAN supercell at one k-point, searched from several starting structures in PBEsol, with more supplied afterwards, corrected for its size, and set against HSE06's band edges, with the energies of the states that are stable or nearly so from a larger supercell of 280 atoms", "program": "VASP 6.6.1 for the supercells and the alignment of the band edges, and our DFT code for the host's permittivities, gap in HSE06 and competing phases, with our own scripts for the search, the relaxations and the size correction", "known_error": "As it's run here, against 10 measured levels of interstitials (all in Si or Ge), this method was 0.08 eV off on average, or 7% of the gap (18% at worst), where guessing mid-gap is 27% off. Any that it didn't find in the gap (2) count as at its edge. That passed our mark. The tests of the method as it's run here weren't blind: the calculation, and our rules for which values count, were refined after results on those cases had been seen, though nothing was fitted to them. Formation energies were checked only for 8 interstitial 3d metals in Si, and were 0.43 eV (16%) from measured ones on average, and mostly too low.", "formation_energies": "They are VASP's, all lowered by 0.06 eV, which is our DFT code's difference from it on single points at a charge of +2, each with its own elements. That is because VASP's PAW files here are lighter."}, "values": {"host_band_gap_in_HSE06_eV": 3.27, "stable_charges": [2, 1, 0], "further_charges_may_be_stable": true, "transition_levels": [{"charges": "+2/+1", "rests_on": "a hydrogen-like model with r²SCAN's band mass", "above_valence_band_eV": 3.16, "below_conduction_band_eV": 0.11, "kind": "shallow donor"}, {"charges": "+1/0", "rests_on": "a hydrogen-like model with r²SCAN's band mass", "above_valence_band_eV": 3.24, "below_conduction_band_eV": 0.03, "kind": "shallow donor"}], "formation_energy_with_fermi_level_at_valence_band_top_eV": {"+2": -3.53, "+1": -0.37, "0": 2.87}, "formation_energy_with_fermi_level_in_mid_gap_eV": -0.26, "growth_for_these_energies": {"favours_the_defect": "most", "chemical_potentials_from_elements_at_0_K_eV": {"Mg": -3.29}, "in_equilibrium_with": ["the phases into which the crystal would decompose, in its place", "elemental Sn", "solid ZnO from the Materials Project", "solid SnO₂ from the Materials Project", "solid MgZnSnO₄ (structure from our own calculations)"]}}, "bader_charges": {"method": "Bader's partition of r²SCAN's density in our DFT code, on VASP's structures and spins, in units of e. They are usually much smaller than formal charges.", "by_the_cell's_charge": {"+2": {"guest": 1.75, "nearest_neighbours": [{"element": "O", "count": 6, "mean_charge": -1.37, "in_the_perfect_crystal": -1.3}]}}}, "second_code": {"method": "Our DFT code repeated the stable states in r²SCAN as single points on VASP's structures and spins, with its own PAW files and its own energies of the elements. It then searched each for a lower electronic state, with the spin free and the atoms held. The structures, the band edges, any change in a larger supercell and any hydrogen-like estimate are taken from the first calculation, so those aren't checked.", "formation_energy_from_the_elements_in_mid_gap": {"VASP_eV": -3.49, "dft_eV": -3.56, "difference_as_percent": -1.8}, "search_by_charge": {"+2": "It found no state more than 0.05 eV lower."}}}, "HSE06": {"method": {"name": "HSE06 supercell at one k-point, with the atoms relaxed from where r²SCAN left them after a search in PBEsol, and from the structures that were supplied afterwards, and corrected for its size, with r²SCAN's changes of energy in a larger supercell of 280 atoms", "program": "Our DFT code, after the semilocal runs in VASP 6.6.1, with our own scripts for the search, the relaxations and the size correction", "known_error": "As it's run here, against 9 measured levels of interstitials (all in Si or Ge), this method was 0.13 eV off on average, or 12% of the gap (28% at worst), where guessing mid-gap is 26% off. Any that it didn't find in the gap (2) count as at its edge. That missed our pass mark, since it lacked over a fifth of the levels. It gave no value for 1 more. The tests of the method as it's run here weren't blind: the calculation, and our rules for which values count, were refined after results on those cases had been seen, though nothing was fitted to them."}, "values": {"host_band_gap_eV": 3.31, "stable_charges": [2, 1, 0], "further_charges_may_be_stable": true, "transition_levels": [{"charges": "+2/+1", "rests_on": "a hydrogen-like model with r²SCAN's band mass", "above_valence_band_eV": 3.2, "below_conduction_band_eV": 0.11, "kind": "shallow donor"}, {"charges": "+1/0", "rests_on": "a hydrogen-like model with r²SCAN's band mass", "above_valence_band_eV": 3.28, "below_conduction_band_eV": 0.03, "kind": "shallow donor"}]}}, "DD-RSH-CAM": {"method": {"name": "DD-RSH-CAM supercell at one k-point, with the atoms relaxed from where r²SCAN left them after a search in PBEsol, and from the structures that were supplied afterwards, and corrected for its size, with r²SCAN's changes of energy in a larger supercell of 280 atoms", "program": "Our DFT code, after the semilocal runs in VASP 6.6.1, with our own scripts for the search, the relaxations and the size correction", "known_error": "As it's run here, against 9 measured levels of interstitials (all in Si or Ge), this method was 0.23 eV off on average, or 20% of the gap (54% at worst), and mostly too high, where guessing mid-gap is 26% off. Any that it didn't find in the gap (2) count as at its edge. That missed our pass mark, since it lacked over a fifth of the levels. It gave no value for 1 more. The tests of the method as it's run here weren't blind: the calculation, and our rules for which values count, were refined after results on those cases had been seen, though nothing was fitted to them."}, "values": {"host_band_gap_eV": 4.78, "stable_charges": [2, 1, 0], "further_charges_may_be_stable": true, "transition_levels": [{"charges": "+2/+1", "rests_on": "a hydrogen-like model with r²SCAN's band mass", "above_valence_band_eV": 4.67, "below_conduction_band_eV": 0.11, "kind": "shallow donor"}, {"charges": "+1/0", "rests_on": "a hydrogen-like model with r²SCAN's band mass", "above_valence_band_eV": 4.75, "below_conduction_band_eV": 0.03, "kind": "shallow donor"}]}}}, "agreement": "The functionals r²SCAN, HSE06 and DD-RSH-CAM agree that this defect can turn positive (a donor level), and that it is stable at a charge of +2, +1 and 0. A level counts here however deep it is, and needn't dope the crystal. Further charges may be stable in each. Of the levels that can be compared, (+2/+1) differs most: r²SCAN, HSE06 and DD-RSH-CAM make it shallow by the same hydrogen-like model, and differ by 1% of the gap. These results aren't independent: they share the structures that were supplied, the hybrids otherwise start from r²SCAN's structures and spins, or from each other's, and try no other charge, and r²SCAN takes HSE06's band edges.", "formation_energy_from_the_elements_in_mid_gap": {"about": "The guest comes from its element at 0 K, and any atom that it replaces returns to its own, so no compound limits their chemical potentials. The Fermi level is in the middle of HSE06's gap, and each method has its own lowest charge there. The elements have r²SCAN's structures and magnetic orders in each method, but for weak moments and moves worth under 0.05 eV, and any change that r²SCAN found in a larger supercell is added in each. Unless it's noted otherwise, the r²SCAN and rev-vdW-DF2 values are VASP's, shifted by our DFT code's difference from it on single points in r²SCAN. The HSE06 value comes from the same code and supercells as its levels, with no dispersion forces. The rev-vdW-DF2 value comes from single points in VASP on r²SCAN's structures and spins, at each charge within 0.5 eV of the lowest in r²SCAN. HSE06's and rev-vdW-DF2's formation energies haven't been checked against measurements.", "r²SCAN": {"program": "VASP, shifted towards our DFT code", "charge": 2, "energy_eV": -3.56}, "HSE06": {"program": "our DFT code", "charge": 2, "energy_eV": -3.26, "by_charge_with_fermi_level_at_valence_band_top_eV": {"+2": -6.57}}, "rev-vdW-DF2": {"program": "VASP, shifted towards our DFT code", "charge": 2, "energy_eV": -3.32}, "agreement": {"on_the_sign": "they agree", "spread_eV": 0.3, "spread_as_percent_of_the_mean_size": 9}}, "explaining_quantities": {"about": "These are for the first supercell, and the charges that came out stable, except those whose energy is only an estimate. Each functional relaxes from the last one's structure, and stops once it's predicted to gain under 8 meV more (16 in r²SCAN, after its first step), so distances may be a few hundredths of an Å off its own minimum, or still the last one's. One k-point can split bonds that should be equal, by as much as 6% for a soft centre in a narrow gap, and so a splitting of that size doesn't show a real distortion. A guest's move off its site may be false too. Orbitals are Kohn–Sham ones at the supercell's one k-point, which misses the band edges, and count from that functional's own valence-band top with no correction for the cell's charge, so they aren't transition levels. The nearest atoms needn't all be bonded.", "host_band_edges_on_r²SCAN's_structure_with_the_mean_potentials_aligned": {"r²SCAN": {"valence_band_top_eV": 0.0, "conduction_band_bottom_eV": 2.01}, "HSE06": {"valence_band_top_eV": -0.96, "conduction_band_bottom_eV": 2.31}}, "host_static_permittivity_in_r²SCAN_principal_values": [10.9, 10.9, 10.9], "r²SCAN": {"moments_and_shares": "within VASP's atomic spheres", "by_charge": {"+2": {"nearest_atoms_Å": {"O": [2.01, 2.07, 2.08, 2.09, 2.11, 2.12]}, "largest_move_of_a_host_atom_Å": 2.72, "the_cell's_moment_μB": 0, "highest_filled_orbital": {"eV": 0.01, "percent_on_the_guest": 0}, "lowest_empty_orbital": {"eV": 2.69, "percent_on_the_guest": 0}}}}, "HSE06": {"moments_and_shares": "Hirshfeld's and Voronoi's, in our DFT code", "by_charge": {"+2": {"nearest_atoms_Å": {"O": [2.02, 2.07, 2.09, 2.1, 2.12, 2.13]}, "largest_move_of_a_host_atom_Å": 2.72, "the_cell's_moment_μB": 0, "highest_filled_orbital": {"eV": 0.01, "percent_on_the_guest": 0}, "lowest_empty_orbital": {"eV": 4.0, "percent_on_the_guest": 0}}}}, "DD-RSH-CAM": {"moments_and_shares": "Hirshfeld's and Voronoi's, in our DFT code", "by_charge": {"+2": {"nearest_atoms_Å": {"O": [2.0, 2.06, 2.09, 2.11, 2.11, 2.13]}, "largest_move_of_a_host_atom_Å": 2.71, "the_cell's_moment_μB": 0, "highest_filled_orbital": {"eV": 0.02, "percent_on_the_guest": 0}, "lowest_empty_orbital": {"eV": 5.49, "percent_on_the_guest": 0}}}}}, "structure": {"host": {"relaxed_in": "r²SCAN", "relaxed_by": "our DFT code", "cell": {"a": 6.133, "c": 8.615}, "sites": [["Zn", "4a", 0, 0.225, 0], ["Zn", "4c", 0.2538, 0.2538, 0.375], ["Sn", "4b", 0.5, 0.2339, 0], ["O", "8d", 0.0103, 0.2554, 0.7561], ["O", "8d", 0.2574, 0.4776, 0.9901]], "starting_structure": "a calculated one from the Alexandria database"}, "defect_in_r²SCAN": {"supercell_vectors_Å": [[6.133, 6.133, -8.615], [6.133, -6.133, -8.615], [-6.133, 6.133, -8.615]], "the_16_nearest_atoms_from_the_guest_by_charge_Å": {"+2": [["O", -1.5, -1.33, 0.13], ["O", 1.56, 1.35, -0.12], ["O", -0.05, 0.07, 2.07], ["O", 0.07, 0.0, -2.09], ["O", -1.57, 1.41, 0.06], ["O", 1.49, -1.51, -0.07], ["Zn", -0.46, -2.87, -0.15], ["Zn", -1.39, -1.46, 2.2], ["Sn", -1.45, 1.55, 2.13], ["Zn", 1.4, -1.53, -2.21], ["Sn", 1.44, 1.5, -2.2], ["Sn", 3.06, -0.15, -0.02], ["Sn", -3.07, -0.1, -0.02], ["Zn", 1.54, 3.0, 1.03], ["Zn", 1.55, -0.01, 3.2], ["Zn", -1.56, 3.02, -1.12]]}}}, "notes": {"on all the methods": ["Charges from +2 to 0 were calculated, in a supercell of 112 atoms whose images lie 12.2 Å apart. There, at one mean-value k-point, away from Γ, VASP relaxed 31 defect structures with PBEsol, and then, with r²SCAN, the best at each charge that the defect held. A relaxation stops, often at its first step in the second functional, once it is predicted to gain under 4 meV more in the first or 8 meV in the second (16 after its first step), and that gain is counted. One that runs out of steps may have up to 50 meV left. The size correction (after Kumagai and Oba) uses a static permittivity of 10.9. Of the structures in PBEsol, 12 began from random places, at a charge of +2. Where PBEsol left other forms near the best there, the lowest few were relaxed in r²SCAN too. That stage found no clearly lower state that is counted. Since the first supercell's size can decide between close structures, one more of them, at a charge of +2, was relaxed in r²SCAN in a larger one too. No clearly lower state came of that. After all that, one more structure was supplied, since other runs of ours suggested a lower state or a further stable charge. At +2 there was one that we had reached by relaxations, at this charge or others, from a structure that our searches by DFT had found for another guest in this crystal. That one was relaxed in r²SCAN in the first supercell and, if it was sound there, in the larger one, which decides. That lowered r²SCAN's own state by 0.24 eV at +2. Each form that we had reached so was also tried in PBEsol at any nearby charge where it seemed promising, and only the best were supplied.", "No run was made at a negative charge, since the search stops where PBEsol shows no level of the defect's own for more electrons, so such a state isn't ruled out. No search was made for a distortion that traps its electron on the host's atoms, and one so light is taken to stay free.", "But for what was supplied, only its likeliest places and some random ones were calculated, so a lower one may have been missed.", "A guest that takes a host atom's site, and leaves that atom between the others, can count as this defect too, but the search often misses such forms. The values aren't compared with those of the two as separate defects, which may cost less.", "At a charge of +2 it has in effect taken one Zn's site in the first supercell, so the atom without a site is the host's.", "Only the nearest neighbours are listed, so longer bonds may be left out.", "Every value leaves out spin–orbit coupling, which in r²SCAN hardly changes the host's gap.", "The host was relaxed with its symmetry kept. On a coarser k-mesh that both codes took, VASP's gap with the supercell's PAW files differs from our DFT code's in HSE06 by −0.052 eV (−1.6%), and in DD-RSH-CAM by −0.070 eV (−1.5%). The conduction-band bottom is set by our DFT code's gap, so depths below it from VASP's cells would change by as much against VASP's own.", "DD-RSH-CAM's share of exact exchange comes from the electronic permittivity in r²SCAN, and wasn't made self-consistent. Fitted to the screening in the random-phase approximation on r²SCAN's bands, its inverse range is 1.46 Å⁻¹.", "The search can still miss a lower structure. In 91 settled defects of a random sample, twelve further random starting structures at each charge that they held lowered the least energy at some Fermi level by over 0.1 eV in 11, in r²SCAN's first supercell. The median of those falls was 0.4 eV (17% of the gap), and the largest 1.9 eV. Counting unstable charges too, 27 of 424 states fell by over 0.1 eV. This record's values include no such further random structures.", "To scale any error here, 0.1 eV is 3.1% of this crystal's gap in HSE06. The tests and other runs of ours that the methods' notes cite mostly used earlier builds of the programs."], "on r²SCAN": ["Aligned by the mean electrostatic potential, HSE06's valence-band top lies 0.96 eV below r²SCAN's, and its conduction-band bottom 0.30 eV above r²SCAN's, whose gap is 2.01 eV with the supercell's settings. Unless it is said below, a deep level stays put while those edges move, so its depth changes by that edge's shift.", "With r²SCAN, VASP also relaxed the states that are stable or nearly so in a larger supercell, of 280 atoms whose images lie 16.2 Å apart, and corrected them likewise. That changed their energies by +0.14 eV at +2. The results include those changes, while the structures are the first cell's. Any other charge takes the change of the nearest one that was repeated. Counting from the valence-band top, the first cell alone gave (+2/+1) shallow, about 0.11 eV from the conduction-band bottom by a hydrogen-like model; (+1/0) shallow, about 0.028 eV from the conduction-band bottom by a hydrogen-like model. A still larger cell might move the formation energy by up to as much again, either way.", "The level (+2/+1) is shallow: no deeper state of its electron was found by a search that began in PBEsol, and a hydrogen-like model with a calculated band mass of 0.25 free-electron masses binds it by roughly 0.11 eV. The level (+1/0) is shallow: no deeper state of its electron was found by a search that began in PBEsol, and a hydrogen-like model with a calculated band mass of 0.25 free-electron masses binds it by roughly 0.028 eV.", "At a charge of +2, it has 6 O at 2.01 to 2.12 Å, and one Zn atom has moved 2.7 Å away from it.", "These energies put the crystal 7 meV per atom above its competing phases of other formulas, which is within the functional's error, so it is taken as level with them, which narrows the chemical potentials' range or fixes them. From its element at 0 K, whatever else that would form, it costs 3.30 eV less.", "O₂ is taken as no richer than at 1000 K and 1 bar, and all else is at 0 K. With the Fermi level less than 1.77 eV above the valence-band top its energy is below zero, so it would form until it had pushed the Fermi level back.", "HSE06 often makes so wide a gap too narrow, by a few tenths of an eV or, in the widest, by over 2 eV, so levels may lie further from one edge or both than is given, and one just inside the true gap may be missed. The edges' error also passes into the formation energies of charged states, and of those with a shallow or localised carrier.", "The chemical potentials rest on energies at 0 K in r²SCAN, by our DFT code, of the elements, the host and any competing phases, each relaxed within its symmetry and searched for lower magnetic states in small cells. Those phases were picked from lists of known and predicted crystals by earlier calculations and learned potentials' estimates, so one may have been missed. Unmeasured cells that seem to be only the host with a little of the guest weren't counted.", "The potentials depend on a compound of which our lists have no measured structure. If it isn't really so stable, the defect would usually cost less."], "on HSE06": ["Our DFT code then relaxed the perfect cell and three of the defect's structures in HSE06, on the same lattice. The perfect cell's atoms moved by up to 0.02 Å, which gained 0.13 eV, and the defect's structures were given the same moves beforehand. The valence-band top and the gap of 3.31 eV are HSE06's by our DFT code for the crystal's own cell, whose atoms were relaxed likewise, but on a k-mesh and with its symmetry kept. That widened the gap by 0.04 eV.", "At each structure's end our DFT code searched for a lower electronic state, with the net spin free. The atoms were held in that search, so it can miss a state that is lower only once they have moved. For the states that count it found none more than 0.03 eV lower.", "Last, this hybrid relaxed the defect straight from each supplied structure. At +2 that gave the state that counts, whose gain on relaxing is from there.", "With r²SCAN, VASP also relaxed the states that are stable or nearly so in a larger supercell, of 280 atoms whose images lie 16.2 Å apart, and corrected them likewise. That changed their energies by +0.14 eV at +2. HSE06 wasn't run in that cell, and its energies at those charges are given the same changes. Any other charge takes the change of the nearest one that was repeated.", "As the Fermi level rises through the gap, the defect's charge goes from +2 to +1, then 0. (+2/+1) is shallow: no deeper state of its electron was found, and a hydrogen-like model with a calculated band mass of 0.25 free-electron masses binds it by roughly 0.11 eV. (+1/0) is shallow: no deeper state of its electron was found, and a hydrogen-like model with a calculated band mass of 0.25 free-electron masses binds it by roughly 0.028 eV. No negative state was found to be stable in the gap.", "Counting from the valence-band top, the study from r²SCAN's energies, in HSE06's gap of 3.27 eV on r²SCAN's structure, has (+2/+1) shallow, about 0.11 eV from the conduction-band bottom by a hydrogen-like model; (+1/0) shallow, about 0.028 eV from the conduction-band bottom by a hydrogen-like model.", "At a charge of +2, it has 6 O at 2.02 to 2.13 Å, and one Zn atom has moved 2.7 Å away from it.", "In HSE06 some of the charge is in a band at a charge of +1, so that state is left out.", "The defect's own relaxation in HSE06 gained 0.02 eV at +2.", "These further numbers aren't settled. A state at a charge of +1 isn't counted, since some of the charge is in a band. If it is counted, then by HSE06's own states, at +2 and +1, (+2/+1) lies 0.41 eV inside the conduction band. The energy of so spread an electron depends on the cell. At its one k-point, the perfect crystal's lowest empty level lies 0.71 eV above the conduction-band bottom, and the electron gains up to 0.10 eV by exchange with itself.", "A shallow level's depth isn't the hybrid's own, since the model takes the mass and permittivity that the study in r²SCAN used. HSE06 often makes so wide a gap too narrow, by a few tenths of an eV or, in the widest, by over 2 eV, so levels may lie further from one edge or both than is given, and one just inside the true gap may be missed."], "on DD-RSH-CAM": ["Our DFT code then relaxed the perfect cell and three of the defect's structures in DD-RSH-CAM, on the same lattice. The perfect cell's atoms moved by up to 0.04 Å, which gained 0.55 eV, and the defect's structures were given the same moves beforehand. The valence-band top and the gap of 4.78 eV are DD-RSH-CAM's by our DFT code for the crystal's own cell, whose atoms were relaxed likewise, but on a k-mesh and with its symmetry kept. That widened the gap by 0.08 eV. DD-RSH-CAM's share of exact exchange falls from 100% at short range to 24% at long range, which is the inverse of the crystal's electronic permittivity, and is half way between at 0.3 Å.", "At each structure's end our DFT code searched for a lower electronic state, with the net spin free. The atoms were held in that search, so it can miss a state that is lower only once they have moved. For the states that count it found none more than 0.03 eV lower.", "Last, this hybrid relaxed the defect straight from each supplied structure. At +2 that gave the state that counts, whose gain on relaxing is from there.", "With r²SCAN, VASP also relaxed the states that are stable or nearly so in a larger supercell, of 280 atoms whose images lie 16.2 Å apart, and corrected them likewise. That changed their energies by +0.14 eV at +2. DD-RSH-CAM wasn't run in that cell, and its energies at those charges are given the same changes. Any other charge takes the change of the nearest one that was repeated.", "As the Fermi level rises through the gap, the defect's charge goes from +2 to +1, then 0. (+2/+1) is shallow: no deeper state of its electron was found, and a hydrogen-like model with a calculated band mass of 0.25 free-electron masses binds it by roughly 0.11 eV. (+1/0) is shallow: no deeper state of its electron was found, and a hydrogen-like model with a calculated band mass of 0.25 free-electron masses binds it by roughly 0.028 eV. No negative state was found to be stable in the gap.", "Counting from the valence-band top, the study from r²SCAN's energies, in HSE06's gap of 3.3 eV, has (+2/+1) shallow, about 0.11 eV from the conduction-band bottom by a hydrogen-like model; (+1/0) shallow, about 0.028 eV from the conduction-band bottom by a hydrogen-like model.", "At a charge of +2, it has 6 O at 2.00 to 2.13 Å, and one Zn atom has moved 2.7 Å away from it.", "In DD-RSH-CAM some of the charge is in a band at a charge of +1, so that state is left out.", "The defect's own relaxation in DD-RSH-CAM gained 0.04 eV at +2.", "These further numbers aren't settled. A state at a charge of +1 isn't counted, since some of the charge is in a band. If it is counted, then by DD-RSH-CAM's own states, at +2 and +1, (+2/+1) lies 0.22 eV inside the conduction band. The energy of so spread an electron depends on the cell. At its one k-point, the perfect crystal's lowest empty level lies 0.74 eV above the conduction-band bottom, and the electron gains up to 0.40 eV by exchange with itself.", "A shallow level's depth isn't the hybrid's own, since the model takes the mass and permittivity that the study in r²SCAN used. In our tests on oxides of Zn, Cd or main-group metals, DD-RSH-CAM's gap was usually wider than the measured one, in nine of them by 0.7 eV on average. So this gap may be too wide, and levels may lie nearer one edge or both than is given."]}, "run_times": ["HSE06 single point, with a search for lower states, in our DFT code (112 atoms): 18 s on one H100.", "HSE06 relaxation, with a search for lower states, in our DFT code (112 atoms): 21 s on one H200.", "HSE06 band edges of the host in our DFT code (28 atoms): 30 s on 16 vCPUs (AMD EPYC).", "HSE06 relaxation of the host's own cell in our DFT code (28 atoms): 87 s on 8 vCPUs (AMD EPYC).", "HSE06 band edges of the host in our DFT code (28 atoms): 61 s on 8 vCPUs (AMD EPYC).", "HSE06 relaxation, with a search for lower states, in our DFT code, 2 runs (113 atoms): 666 to 1,389 s each on 16 vCPUs (Intel Xeon).", "DD-RSH-CAM single point, with a search for lower states, in our DFT code (112 atoms): 419 s on 16 vCPUs (AMD EPYC).", "DD-RSH-CAM relaxation, with a search for lower states, in our DFT code, 3 runs (112 to 113 atoms): 544 to 1,645 s each on 16 vCPUs (AMD EPYC, Intel Xeon).", "DD-RSH-CAM band edges of the host in our DFT code (28 atoms): 41 s on 16 vCPUs (AMD EPYC).", "DD-RSH-CAM relaxation of the host's own cell in our DFT code (28 atoms): 169 s on 8 vCPUs (Intel Xeon).", "DD-RSH-CAM band edges of the host in our DFT code (28 atoms): 123 s on 8 vCPUs (AMD EPYC).", "HSE06 relaxation, with a search for lower states, in our DFT code (113 atoms): 27 s on one H100.", "DD-RSH-CAM relaxation, with a search for lower states, in our DFT code (113 atoms): 33 s on one H100.", "HSE06 single point of a reference in our DFT code (2 atoms): 24 s on 8 vCPUs (AMD EPYC).", "r²SCAN single point, with a search for lower states, in our DFT code, 2 runs (112 to 113 atoms): 63 to 83 s each on 16 vCPUs (AMD EPYC 9755, Intel Xeon).", "r²SCAN single point of a reference in our DFT code (2 atoms): 4 s on 8 vCPUs (AMD EPYC)."]}